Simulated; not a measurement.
{"formula": "La4CBiSb", "space_group": "Cmcm", "property": "relaxed structure and formation energy", "method": {"name": "r²SCAN+rVV10", "program": "dft", "known_error": "On compounds with a large volume per atom in our tests, it missed measured formation enthalpies by 0.06 eV per atom and volumes by 1.7% on average. Its competing phases and elements may have used any of our builds. Put on one zero, their energies agreed within 0.13 meV per atom in nine of ten, but about one magnetic run in fifty ended in another state."}, "notes": ["The values with spin–orbit coupling rest on a further run, with no atom moved and the spins started along c. All the others leave it out.", "The hull is built from a list of measured and predicted phases of these elements, in the same method. Most of those were relaxed by a learned potential and then loosely by DFT, which in a few left the potential's cell as it was.", "Without spin–orbit coupling, which lowers free atoms of Tl, Pb, Bi and Po, the cohesive energy is too high.", "The states at the Fermi level are averaged over about 0.1 eV.", "A label such as La1 counts that element's sites, in the structure's order.", "Our list of phases has no other structure of this formula, so none was compared.", "r²SCAN+rVV10 can give a metal moments that are too large, or that the real one lacks, and can choose the wrong order."], "values": {"formation_energy_eV_per_atom": -0.88, "energy_above_hull_meV_per_atom": 52, "cohesive_energy_eV_per_atom": 5.16, "band_gap_eV": 0.0, "states_at_fermi_level_per_eV_per_atom": 0.55, "unenhanced_sommerfeld_coefficient_mJ_per_K2_per_mol_of_atoms": 1.29, "density_g_per_cm3": 6.9, "volume_Å3_per_atom": 30.88, "magnetic_order": "ferromagnetic", "kind_of_order_is_decided_in_this_method": true, "net_moment_μB_per_formula_unit": 1.16, "formation_energy_with_spin_orbit_eV_per_atom": -0.874, "band_gap_with_spin_orbit_eV": 0.0, "states_at_fermi_level_with_spin_orbit_per_eV_per_atom": 0.55, "dimensions_of_bonding": 3, "is_polar": false, "nearest_neighbours_Å": {"La–C": 2.39, "La–Sb": 3.29, "La–Bi": 3.38}, "neighbours": {"La1": "3 Sb (1 at 3.29 and 2 at 3.56 Å), 1 C at 3.39 Å, 2 Bi at 3.57 Å and 4 La at 3.86 Å", "La2": "1 C at 2.39 Å, 3 Bi (1 at 3.38 and 2 at 3.55 Å), 2 Sb at 3.56 Å and 4 La at 3.78 Å", "La3": "2 C at 2.54 Å (180° apart), 2 Sb at 3.49 Å, 2 Bi at 3.50 Å and 8 La at 3.53 to 3.86 Å", "C": "6 La (1 at 2.39, 4 at 2.54 and 1 at 3.39 Å) [CLa₅ square pyramid]", "Bi": "9 La at 3.38 to 3.57 Å", "Sb": "9 La (1 at 3.29, 4 at 3.49 and 4 at 3.56 Å)"}, "lowest_mixture_of_other_formulas": [{"formula": "La5CSb3", "space_group": "P6_3/mcm", "share_of_atoms": 0.429, "formation_energy_eV_per_atom": -1.131, "structure_is_from": "our own calculations"}, {"formula": "La2Bi", "space_group": "I4/mmm", "share_of_atoms": 0.408, "formation_energy_eV_per_atom": -0.93, "structure_is_from": "the Materials Project"}, {"formula": "La4C7", "space_group": "P2_1/c", "share_of_atoms": 0.15, "formation_energy_eV_per_atom": -0.332, "structure_is_by_analogy": true}, {"formula": "LaBi", "space_group": "Fm-3m", "share_of_atoms": 0.014, "formation_energy_eV_per_atom": -1.305, "structure_is_from": "the Materials Project"}], "energy_above_that_mixture_meV_per_atom": 52}, "structure": {"cell": {"a": 7.071, "b": 17.331, "c": 7.056}, "sites": [["La", "4c", 0, 0.0803, 0.25], ["La", "4c", 0, 0.4139, 0.25], ["La", "8d", 0.25, 0.25, 0], ["C", "4c", 0, 0.2758, 0.25], ["Bi", "4c", 0, 0.6089, 0.25], ["Sb", "4c", 0, 0.8903, 0.25]], "relaxed_in": "r²SCAN+rVV10", "before_relaxation": {"source": "a calculated one from the Alexandria database", "space_group": "Cmcm", "cell": {"a": 7.26, "b": 16.743, "c": 7.266}, "sites": [["La", "4c", 0, 0.0901, 0.25], ["La", "4c", 0, 0.4068, 0.25], ["La", "8d", 0.25, 0.25, 0], ["C", "4c", 0, 0.2545, 0.25], ["Bi", "4c", 0, 0.6082, 0.25], ["Sb", "4c", 0, 0.8894, 0.25]]}}, "notes_on_the_results": {"notes": ["DFT reaches this structure both by itself and after a learned potential has taken the relaxation's first steps. No distortion of lower symmetry was looked for, except any that an order of spins or orbitals brings, so the crystal may be unstable against one.", "The formation energy is relative to double hcp La, graphite, rhombohedral Bi and rhombohedral Sb."]}, "run_times": {"relaxation_and_ground_state": ["The learned potential PET-MAD, first guess at the structure, which DFT may not use (14 atoms): 13 s on 4 vCPUs (AMD EPYC).", "r²SCAN+rVV10 single point, 3 runs (14 atoms): from 22 s (72 k-points, light settings) to 27 s (24 k-points, spin-polarised) on 4 vCPUs (AMD EPYC), summing to 73 s.", "r²SCAN+rVV10 single point, 14 runs (spin-polarised): from 13 s (14 atoms, 90 k-points, light settings) to 2.5 min (56 atoms, 24 k-points, light settings) on 16 vCPUs (AMD EPYC), summing to 8.5 min.", "r²SCAN+rVV10 relaxation, 3 runs (spin-polarised): from 39 s (14 atoms, 36 k-points, 8 steps) to 65 s (28 atoms, 60 k-points, 5 steps) on 16 vCPUs (AMD EPYC), summing to 2.4 min.", "r²SCAN+rVV10 single point with band energies (14 atoms, 200 k-points, bands at 114 k-points, spin-polarised): 64 s on 16 vCPUs (AMD EPYC).", "r²SCAN+rVV10 single point with density of states (14 atoms, 48 k-points, 384-point k-mesh for the density of states, spin-polarised): 33 s on 16 vCPUs (AMD EPYC).", "r²SCAN+rVV10+SOC single point with density of states (14 atoms, 48 k-points, 384-point k-mesh for the density of states): 2.3 min on 16 vCPUs (AMD EPYC).", "Together these used 4.0 vCPU-hours."]}}